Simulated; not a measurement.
{"formula": "Mg3Ag5", "space_group": "P4/mmm", "property": "Bader charges", "method": {"name": "r²SCAN, with Bader's analysis of the density", "program": "our DFT code", "known_error": "In our tests on over 100 crystals, our DFT code's and VASP's mean charges of an element differed by 0.01 e in the median, and by about 0.3 e at most, in perchlorates, where our DFT code's match a calculation with all the electrons."}, "notes": ["Sites are numbered by element in the order of the structure's list, and are given only where an element's atoms differ by 0.05 e or more.", "A Bader charge is not an oxidation state: in a salt it's usually smaller, and in an alloy it also counts how the atoms share the space.", "Our own script averages the atoms' charges, and gives any maximum of the density on a bond between two like atoms of a non-metal or metalloid to those atoms.", "Electrons between the atoms, as in an electride, count as an atom's unless the density has a maximum there."], "structure": {"cell": {"a": 3.374, "c": 12.477}, "sites": [["Mg", "1a", 0, 0, 0], ["Mg", "2h", 0.5, 0.5, 0.3711], ["Ag", "1b", 0, 0, 0.5], ["Ag", "2g", 0, 0, 0.2494], ["Ag", "2h", 0.5, 0.5, 0.1227]], "relaxed_in": "r²SCAN", "starting_structure": "a calculated one from the Open Quantum Materials Database"}, "values": {"mean_charges_e": {"Mg": 1.56, "Ag": -0.94}, "charges_of_unlike_sites_e": {"Ag1": -1.51, "Ag2": -0.8, "Ag3": -0.79}, "mean_basin_volumes_Å3": {"Mg": 6.2, "Ag": 24.7}}, "ground_state": {"method": "r²SCAN", "program": "our DFT code", "energy_above_hull_meV_per_atom": 13, "magnetic_order": "none"}, "run_times": {"this_property": ["Our DFT code, r²SCAN single point with Bader charges (8 atoms, 676 k-points): 18 s on 4 vCPUs (AMD EPYC)."]}}